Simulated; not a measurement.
{"formula": "Tl3MnSc3S8", "space_group": "R-3m", "property": "relaxed structure and formation energy", "method": {"name": "r²SCAN", "program": "our DFT code", "known_error": "On magnetic metals in our tests, it missed measured formation enthalpies by 0.08 eV per atom and volumes by 2% on average. Its competing phases and elements may have used any of our builds. Put on one zero, their energies agreed within 0.13 meV per atom in nine of ten, but about one magnetic run in fifty ended in another state."}, "notes": ["A learned potential took the relaxation's first steps, and DFT finished it. No distortion of lower symmetry was looked for, except any that an order of spins or orbitals brings, so the crystal may be unstable against one.", "The values with spin–orbit coupling rest on a further run, with no atom moved and the spins started along c. All the others leave it out. In our tests on six compounds, our DFT code and VASP differed by 0.01 eV per atom on average in the coupling's effect on the formation energy.", "The hull is built from a list of measured and predicted phases of these elements, in the same method. Most of those were relaxed by a learned potential and then loosely by DFT, which in a few left the potential's cell as it was.", "In our tests the cohesive energies of 22 transition metals missed by 0.4 eV per atom on average, and a compound carries its elements' errors in proportion.", "Without spin–orbit coupling, which lowers free atoms of Tl, Pb, Bi and Po, the cohesive energy is too high.", "A label such as S1 counts that element's sites, in the structure's order.", "Our list of phases has no other structure of this formula, so none was compared.", "r²SCAN can give a metal moments that are too large, or that the real one lacks, and can choose the wrong order."], "caution": "Some of these results are doubtful; see the notes after them.", "values": {"formation_energy_eV_per_atom": -1.389, "energy_above_hull_meV_per_atom": 42, "cohesive_energy_eV_per_atom": 4.4, "band_gap_eV": 0.0, "states_at_fermi_level_per_eV_per_atom": 0.03, "unenhanced_sommerfeld_coefficient_mJ_per_K2_per_mol_of_atoms": 0.06, "density_g_per_cm3": 4.91, "volume_Å3_per_atom": 23.89, "magnetic_order": "antiferromagnetic", "kind_of_order_is_decided_in_this_method": false, "net_moment_μB_per_formula_unit": 0.0, "formation_energy_with_spin_orbit_eV_per_atom": -1.358, "band_gap_with_spin_orbit_eV": 0.0, "states_at_fermi_level_with_spin_orbit_per_eV_per_atom": 0.03, "dimensions_of_bonding": 3, "is_polar": false, "nearest_neighbours_Å": {"Mn–S": 2.41, "Sc–S": 2.57, "Tl–S": 3.18}, "neighbours": {"Tl": "6 S (2 at 3.18 and 4 at 3.19 Å) and 4 Tl at 3.69 Å", "Mn": "6 S at 2.41 Å [MnS₆ octahedron]", "Sc": "6 S (2 at 2.57 and 4 at 2.59 Å) [ScS₆ octahedron, angles 81 to 99°]", "S1": "3 Sc at 2.57 Å and 3 Tl at 3.18 Å", "S2": "1 Mn at 2.41 Å, 2 Sc at 2.59 Å and 2 Tl at 3.19 Å"}, "shortest_distances_of_other_pairs_Å": {"Mn–Sc": 3.69, "Sc–Sc": 3.69}, "lowest_mixture_of_other_formulas": [{"formula": "TlScS2", "space_group": "P6_3/mmc", "share_of_atoms": 0.8, "formation_energy_eV_per_atom": -1.594, "structure_is_from": "the Materials Project"}, {"formula": "MnS2", "space_group": "P-3m1", "share_of_atoms": 0.2, "formation_energy_eV_per_atom": -0.782, "structure_is_by_analogy": true}], "energy_above_that_mixture_meV_per_atom": 42}, "structure": {"cell": {"a": 7.389, "c": 22.738}, "sites": [["Tl", "9d", 0.5, 0, 0.5], ["Mn", "3a", 0, 0, 0], ["Sc", "9e", 0.5, 0, 0], ["S", "6c", 0, 0, 0.2705], ["S", "18h", 0.156, 0.844, 0.0597]], "relaxed_in": "r²SCAN", "before_relaxation": {"source": "a calculated one from the Alexandria database", "space_group": "R-3m", "cell": {"a": 7.405, "c": 22.778}, "sites": [["Tl", "9d", 0.5, 0, 0.5], ["Mn", "3a", 0, 0, 0], ["Sc", "9e", 0.5, 0, 0], ["S", "6c", 0, 0, 0.2703], ["S", "18h", 0.1555, 0.8445, 0.0597]]}}, "notes_on_the_results": {"notes": ["The states at the Fermi level are averaged over about 0.1 eV. Its bands overlap so little that this average may be what gives it most of them, so they and the Sommerfeld coefficient are only rough.", "Through its 6 S, Tl shares edges with 4 Tl, 2 Mn and 4 Sc, and corners with 6 Sc. Through its 6 S, Mn shares edges with 6 Tl and 6 Sc. Through its 6 S, Sc shares edges with 4 Tl, 2 Mn and 4 Sc, and corners with 6 Tl.", "The formation energy is relative to hcp Tl, antiferromagnetic δ-Mn (lower in r²SCAN than its usual form), hcp Sc (ferromagnetic in r²SCAN, unlike the real metal; the moments lower that metal by about 40 meV per Sc atom) and orthorhombic S₈.", "The magnetic order is undecided, since the lowest states are too close to rank with confidence.", "Any gap is under 0.05 eV, as the valence and conduction bands touch or nearly do.", "With spin–orbit coupling it has no gap, as the valence and conduction bands overlap by at least 0.02 eV. Without it there is none, as they touch.", "Its bands, in r²SCAN, touch or overlap only slightly, and that functional can close a real gap."]}, "run_times": {"relaxation_and_ground_state": ["The learned potential PET-OMat, first guess at the structure, which DFT may not use (15 atoms): 8 s on 4 vCPUs (AMD EPYC).", "Our DFT code, r²SCAN single point, 3 runs (15 atoms, spin-polarised): from 17 s (100 k-points, light settings) to 20 s (108 k-points, light settings) on 4 vCPUs (Intel Xeon), summing to 55 s.", "Our DFT code, r²SCAN single point, 4 runs (spin-polarised, light settings): from 8 s (15 atoms, 128 k-points) to 34 s (30 atoms, 54 k-points) on 16 vCPUs (Intel Xeon), summing to 90 s.", "Our DFT code, r²SCAN relaxation, 5 runs (spin-polarised): from 20 s (15 atoms, 4×4×4 k-mesh, 6 steps) to 90 s (30 atoms, 160 k-points, 3 steps) on 16 vCPUs (Intel Xeon), summing to 2.9 min.", "Our DFT code, r²SCAN single point with band energies, 3 runs (30 atoms, 160 k-points, spin-polarised): from 1.8 min (bands at 20 k-points) to 5.4 min (bands at 116 k-points) on 16 vCPUs (Intel Xeon), summing to 9.5 min.", "Our DFT code, r²SCAN single point with density of states (30 atoms, 36 k-points, 288-point k-mesh for the density of states, spin-polarised): 88 s on 16 vCPUs (Intel Xeon).", "Our DFT code, r²SCAN+SOC single point with density of states (30 atoms, 36 k-points, 288-point k-mesh for the density of states): 24 min on 16 vCPUs (Intel Xeon).", "Our DFT code, r²SCAN+SOC single point with band energies (30 atoms, 36 k-points, bands at 13 k-points): 2.0 min on 16 vCPUs (Intel Xeon).", "Together these used 11 vCPU-hours."]}}